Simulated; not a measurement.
{"formula": "AgBiOF2", "space_group": "Cmcm", "property": "dielectric response", "method": {"name": "r²SCAN perturbation theory, at 0 K", "program": "dft", "known_error": "In our tests of r²SCAN on salts of Pb or Bi, without spin–orbit coupling, the static permittivity was typically 17% from the measured one and up to 68% (12 crystals), and no electronic permittivity under 10 was compared with a measurement."}, "notes": ["The indices and the reflectance, at normal incidence, hold well below the gap and above the vibrations, and the polarisability is by Clausius and Mossotti's relation. A single permittivity is a mean over directions, and the single index and the reflectance follow from the mean electronic permittivity. The principal indices are listed lowest first, and the birefringence is their spread.", "Tensors have x along a and y in the plane of a and b, and a Born tensor is that of the atom at its site's listed position, with a row for each direction of the field.", "The listed frequencies are harmonic, at Γ and transverse, with each degenerate set given once. Stability away from Γ wasn't calculated.", "The remaining notes are on the crystal's structure and ground state.", "r²SCAN puts Cu's and Ag's filled d levels too high, so such a compound's gap is typically 1 to 2 eV too narrow, and can close.", "With spin–orbit coupling a gap in r²SCAN is usually too narrow, so it needn't be nearer the real one than the gap without."], "caution": "Some of these results are doubtful; see the notes after them.", "structure": {"cell": {"a": 3.524, "b": 12.057, "c": 7.267}, "sites": [["Ag", "4a", 0, 0, 0], ["Bi", "4c", 0, 0.2792, 0.25], ["O", "4c", 0, 0.8924, 0.25], ["F", "8f", 0, 0.3336, 0.5532]], "relaxed_in": "r²SCAN", "starting_structure": "a calculated one from the Open Quantum Materials Database"}, "values": {"static_permittivity": 23.3, "electronic_permittivity": 4.21, "ionic_permittivity": 19.1, "refractive_index": 2.05, "principal_refractive_indices": [1.979, 2.007, 2.162], "birefringence": 0.183, "reflectance_below_the_gap": 0.119, "electronic_polarisability_Å3_per_formula_unit": 9.52, "static_permittivity_tensor": [[37.4, 0, 0], [0, 9.12, 0], [0, 0, 23.4]], "electronic_permittivity_tensor": [[4.67, 0, 0], [0, 4.03, 0], [0, 0, 3.92]], "born_charges_e": [{"site": "Ag", "mean": 1.18, "tensor": [[0.93, 0, 0], [0, 1.44, -0.58], [0, -0.42, 1.16]]}, {"site": "Bi", "mean": 4.32, "tensor": [[5.44, 0, 0], [0, 2.92, 0], [0, 0, 4.61]]}, {"site": "O", "mean": -2.11, "tensor": [[-3.17, 0, 0], [0, -1.82, 0], [0, 0, -1.35]]}, {"site": "F", "mean": -1.7, "tensor": [[-1.6, 0, 0], [0, -1.27, 0.31], [0, 0.19, -2.22]]}], "infrared_active_frequencies_cm-1": [49, 62, 71, 120, 122, 143, 171, 188, 202, 363, 364, 410, 477], "permittivity_that_each_adds": [0.45, 1.48, 0.15, 0.78, 8.8, 3.55, 0.44, 1.62, 0.86, 0.1, 0.65, 0.1, 0.15], "other_optical_frequencies_cm-1": [47, 59, 88, 132, 165, 178, 184, 200, 225, 264, 317, 339, 395, 458], "highest_polar_longitudinal_frequency_cm-1": 511}, "ground_state": {"method": "r²SCAN", "program": "dft", "energy_above_hull_meV_per_atom": 28, "magnetic_order": "none"}, "notes_on_the_results": {"notes": ["The k-mesh may be coarse for the vibrations. It wasn't refined further, since a small error in their forces would change the static permittivity by under 4%.", "Of the 19.1 that the ions add to the mean permittivity, 8.80 comes from the vibration at 122 cm⁻¹ (kinetic energy 80% F), 3.55 from that at 143 cm⁻¹ (79% F and 21% Ag) and 1.62 from that at 188 cm⁻¹ (88% F and 11% Bi). The lowest vibration that adds 0.1 or more is at 49 cm⁻¹ (74% Ag and 23% Bi), and adds 0.45. The polar vibrations' mean frequency, weighted by what each adds and taken over inverse squares, is 113 cm⁻¹.", "The lowest optical vibration's kinetic energy is 98% Bi, and the highest one's 79% O and 16% F.", "With so narrow a gap the electronic permittivity can be far off.", "The structure's symmetry forbids piezoelectricity."]}, "run_times": {"this_property": ["r²SCAN DFPT Γ-point phonons, permittivity and Born charges with their ground state (10 atoms, 120 k-points, further k-points of its own for the field's response): 74 s on 16 vCPUs (Intel Xeon)."]}}